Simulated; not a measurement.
{"formula": "HgTe", "space_group": "F-43m", "property": "the optical frequencies, with the atoms that move in each", "method": {"name": "lattice dynamics at Γ, starting from the crystal as relaxed in BLYP", "program": "our DFT code", "run_in": "BLYP", "as_run": ["Our DFT code calculated the vibrations at Γ by perturbation theory in BLYP, for the relaxed crystal."], "in_general": "The harmonic frequencies at the zone centre of the primitive cell are calculated in the ground state's own method and magnetic order, for a metal or an insulator. They leave out the longitudinal shift, anharmonicity and the rest of the zone, so they can't show that a crystal is stable. Against 15 or more crystals' measurements, r²SCAN's and HSE06's highest frequency was typically 2 or 3% off, more if soft. Our DFT code gives the force constants, or VASP the forces on displaced atoms, from which our own scripts take them. The scripts impose the crystal's symmetry and the acoustic sum rule, and find the modes."}, "notes": ["Our DFT code calculated the vibrations at Γ by perturbation theory in BLYP, for the relaxed crystal."], "values": {"lowest_optical_vibration_at_Γ_in_cm⁻¹": 82, "highest_vibration_at_Γ_without_the_longitudinal_shift_in_cm⁻¹": 82}, "structure": {"cell": {"a": 6.834}, "sites": [["Hg", "4a", 0, 0, 0], ["Te", "4c", 0.25, 0.25, 0.25]], "relaxed_in": "BLYP", "starting_structure": "a measured one from the Crystallography Open Database"}, "notes_on_the_results": {"notes": ["Optical vibrations at Γ in cm⁻¹: 82 (×3). Its kinetic energy is 61% Te and 39% Hg.", "Each element's frequency in cm⁻¹, if one of its atoms moved in every primitive cell, all in step, with the other atoms held, as a root mean square over sites and directions: Hg 51 and Te 64. The root mean square of all the frequencies at Γ, with the three acoustic ones as zero, is 58 cm⁻¹."]}, "run_times": {"this_calculation": ["Our DFT code, BLYP DFPT Γ-point phonons with their ground state (2 atoms, 14×14×14 k-mesh): 43 s on 4 vCPUs (Intel Xeon)."]}}